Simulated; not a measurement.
{"formula": "BiCdO2Cl", "space_group": "P2_1/m", "property": "relaxed structure and ground state", "method": {"name": "SCAN", "program": "VASP 6.6.1", "in_general": "The crystal is relaxed with density functional theory in VASP, a plane-wave PAW code, using SCAN, a meta-GGA functional, with spin. DFT starts from a learned potential's guess (PET-MAD or PET-OMat) where that lies near the starting structure, and from the starting structure too where the guess goes far. A few collinear magnetic orders are tried wherever a moment survives, and the relaxation keeps the starting symmetry unless such an order lowers it. All this is at 0 K, for perfectly ordered crystals, without zero-point energy, spin–orbit coupling, a Hubbard U or long-range dispersion forces. VASP gives the energies, forces and stresses, and our own optimiser moves the atoms and the cell, with the stress corrected for the finite cutoff.", "caveats": ["Spin–orbit coupling, which is left out, may narrow this gap. In our tests on 266 insulators with bismuth, pooled over methods from PBE and r²SCAN to hybrids and G₀W₀, it took 0.45 eV off the gap in the median, and up to 1.7."]}, "values": {"volume_Å3_per_atom": 18.87, "density_g_per_cm3": 6.85, "formation_energy_eV_per_atom": -1.291, "band_gap_eV": 3.36, "least_direct_gap_eV": 3.49, "magnetic_order": "none"}, "structure": {"cell": {"a": 6.097, "b": 4.154, "c": 7.585, "beta": 100.83}, "sites": [["Bi", "2e", 0.1912, 0.25, 0.404], ["Cd", "2e", 0.1583, 0.25, 0.9049], ["O", "2e", 0.9565, 0.25, 0.5936], ["O", "2e", 0.9896, 0.25, 0.1452], ["Cl", "2e", 0.5364, 0.25, 0.8113]], "relaxed_in": "SCAN", "starting_structure": "a measured one from the Crystallography Open Database", "before_relaxation": {"space_group": "P2_1/m", "cell": {"a": 6.059, "b": 4.14, "c": 7.588, "beta": 101.53}, "sites": [["Bi", "2e", 0.1899, 0.25, 0.4046], ["Cd", "2e", 0.1637, 0.25, 0.9092], ["O", "2e", 0.945, 0.25, 0.6], ["O", "2e", 0.987, 0.25, 0.136], ["Cl", "2e", 0.536, 0.25, 0.8182]]}}, "measured": ["Measured at 293 K: a = 6.059 Å, b = 4.140 Å, c = 7.588 Å and β = 101.53° (Kirik et al., Acta Crystallographica C, 2001; COD 2012362). The relaxed volume is 1.2% larger. In the measured cell, the relaxed fractional coordinates put every atom within 0.10 Å of its measured place."], "notes_on_the_results": {"notes": ["Relaxed BiCdO₂Cl: space group P2_1/m, 10 atoms in the primitive cell, 18.87 Å³ per atom, 6.85 g/cm³", "Neighbours: Bi has 4 O (1 at 2.11, 1 at 2.21 and 2 at 2.27 Å) and 3 Cl (2 at 3.28 and 1 at 3.40 Å). Cd has 4 O (1 at 2.26, 2 at 2.27 and 1 at 2.45 Å) and 3 Cl (1 at 2.54 and 2 at 3.30 Å) [1 more Cl at 3.72 Å]. O1 has 3 Bi (1 at 2.21 and 2 at 2.27 Å) and 1 Cd at 2.45 Å. O2 has 1 Bi at 2.11 Å and 3 Cd (1 at 2.26 and 2 at 2.27 Å). Cl has 3 Cd (1 at 2.54 and 2 at 3.30 Å) and 3 Bi (2 at 3.28 and 1 at 3.40 Å). The shortest Cd–Cd distance is 3.34 Å, Bi–Cd 3.53 Å and Bi–Bi 3.63 Å.", "The strongest bonds, judged by their lengths, form layers, and the shortest contact between those is Bi–Cl at 3.28 Å. The longer bonds between the layers would make it count as three-dimensional if all were about 0.1 Å shorter, so calling it layered says little about how firmly the layers hold.", "Formation energy: −1.291 eV per atom, from rhombohedral Bi (space group R-3m), hcp Cd (space group P6_3/mmc), O₂ molecules and Cl₂ molecules.", "Magnetism: no moments survive from a start with parallel spins.", "Band gap (SCAN): 3.36 eV, indirect, from a point near k = (0.28, 0, 0.26) to the zone-boundary point k = (0, 0, 0.5). The least direct gap is 3.49 eV, at the zone-boundary point k = (0, 0, 0.5). Spin–orbit coupling, which is left out, may narrow this gap. In our tests on 266 insulators with bismuth, pooled over methods from PBE and r²SCAN to hybrids and G₀W₀, it took 0.45 eV off the gap in the median, and up to 1.7. Here k is in the reciprocal axes of the conventional cell."]}, "run_times": {"this_calculation": ["VASP, SCAN single point (10 atoms, 32 k-points, spin-polarised, light settings): 3.7 min on 4 vCPUs (AMD EPYC).", "The learned potential PET-OMat, finite-difference Hessian to precondition DFT's relaxation, 2 runs (10 atoms): 12 s each on 4 vCPUs.", "VASP, SCAN relaxation, 2 runs (10 atoms): 3.3 min (32 k-points, 5 steps) and 5.7 min (100 k-points, 3 steps) on 16 vCPUs (Intel Xeon).", "VASP, SCAN single point with band energies (10 atoms, 48 k-points, bands at 188 k-points): 4.8 min on 16 vCPUs (AMD EPYC).", "Together these used 4.0 vCPU-hours."]}}